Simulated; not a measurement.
{"formula": "Li6CoBr8", "space_group": "Fm-3m", "property": "effective masses", "method": {"name": "r²SCAN+U without spin–orbit coupling or phonons, as the bare bands' conductivity masses, averaged over each edge's carriers at 300 K", "program": "The DFT code and BoltzTraP2 26.3.1"}, "notes": ["The distance to the next band is the least at one k-point, among the states within 0.1 eV of the edge.", "The masses are averaged over magnetic domains.", "The moments are held in their order, which a real crystal may have lost at 300 K. Another order, even of nearly the same energy, can halve or double a heavy mass.", "Values are capped at 50 mₑ. A heavier mass is only rough, and the interpolation's noise can make it far too light.", "These masses can depend strongly on the U, and with the same U two codes differed by a quarter in one of our tests. Real carriers in such a crystal may hop as small polarons, which are left out.", "The remaining notes are on the crystal's structure and ground state.", "In our tests on five chlorides and bromides, the gap in r²SCAN with a U was up to 1.5 eV too narrow.", "r²SCAN+U can choose the wrong magnetic order, or give one to a crystal that really has none."], "caution": "Some of these results are doubtful; see the notes after them.", "values": {"electron_mass_mₑ": "over 50", "electron_density_of_states_mass_mₑ": 18, "effective_density_of_conduction_states_at_300_K_per_cm3": 1.9e+21, "distance_to_the_next_conduction_band_of_its_spin_eV": 0.43, "hole_mass_mₑ": 2.0, "hole_density_of_states_mass_mₑ": 2.9, "effective_density_of_valence_states_at_300_K_per_cm3": 1.2e+20, "distance_to_the_next_valence_band_of_its_spin_eV": 0.12}, "structure": {"cell": {"a": 10.934}, "sites": [["Li", "24d", 0, 0.25, 0.25], ["Co", "4a", 0, 0, 0], ["Br", "8c", 0.25, 0.25, 0.25], ["Br", "24e", 0.24, 0, 0]], "relaxed_in": "r²SCAN+U (U = 2.3 eV on Co)", "starting_structure": "a calculated one, made by putting other elements into a structure from the Materials Project or the Crystallography Open Database and relaxing it with the learned potential PET-OMat"}, "ground_state": {"method": "r²SCAN+U", "program": "dft", "energy_above_hull_meV_per_atom": 7, "magnetic_order": "antiferromagnetic"}, "notes_on_the_results": {"notes": ["Electrons: 220 mₑ in all directions. Their density-of-states mass, with all bands and valleys, is 18.1 mₑ. At the edge's own wavevector, the next band of its spin lies 0.54 eV higher. Among the states within 0.1 eV of the edge, that vertical distance falls to about 0.43 eV.", "The magnetic cell is twice as large as the crystal's primitive cell. That folds the bands, so the next band can be the same one, brought from another wavevector.", "The remaining notes are on the crystal's structure and ground state.", "The spins lie 7.7 Å or more apart and hardly couple, so they would be paramagnetic at all but the lowest temperatures."], "on_the_method": {"known_error": "We have no test on magnets or on bands as narrow as its electrons', whose masses depend strongly on the functional and the U, and whose real carriers often hop as small polarons."}}, "run_times": {"this_property": ["r²SCAN+U single point with band energies, 6 runs (30 atoms, 64 k-points, spin-polarised): from 18 s (bands at 1 k-point) to 2.7 min (bands at 320 k-points) on 16 vCPUs, summing to 8.6 min.", "BoltzTraP2, band interpolation and Boltzmann transport (30 atoms, 18 bands, 441 irreducible k-points): 4 s on 4 vCPUs (AMD EPYC).", "Together these used 2.3 vCPU-hours."]}}